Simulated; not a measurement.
{"formula": "Sc5ZrAs6", "space_group": "C2/m", "property": "optical response and colour of a metal", "method": {"name": "r²SCAN", "program": "dft", "known_error": "In our tests on 21 metals, its reflectance near 633 nm missed the measured one by 4 percentage points in the median, but by 19 to 28 in copper, TiN and AuAl₂, and in an earlier test by 38 in VN."}, "notes": ["The spectrum is that of independent particles, without local fields or spin–orbit coupling. The free electrons' damping isn't calculated, but taken as 0.1 eV. The transitions between bands are smeared by 0.1 eV, and their lifetimes, which would smooth peaks and dips, are left out.", "A reflectance is a flat surface's at normal incidence, and the colour is that of its mirror reflection in daylight. They and ε are means over polarisations. The film is free-standing and has that mean ε, and the sunlight is AM1.5G. The sphere is far smaller than the wavelength, and a value for a range is a mean over photon energy.", "The lowest plasmon is taken as the first energy at which ε₁ rises through zero with an ε₂ under 2, or under 5 if that zero is sharp. The strongest peak of energy loss can lie far higher. Over 8 eV ε₁ often grazes zero, so the plasmon can be many eV wide, and another zero could have counted. Its energy hasn't been tested against measurement."], "structure": {"cell": {"a": 6.698, "b": 11.593, "c": 6.694, "beta": 109.48}, "sites": [["Sc", "2a", 0, 0, 0], ["Sc", "4g", 0, 0.3334, 0], ["Sc", "4h", 0, 0.1667, 0.5], ["Zr", "2d", 0, 0.5, 0.5], ["As", "4i", 0.2499, 0, 0.75], ["As", "8j", 0.2499, 0.1667, 0.2497]], "relaxed_in": "r²SCAN", "starting_structure": "a calculated one from the Alexandria database"}, "values": {"unscreened_plasma_energy_of_free_electrons_eV": 3.53, "least_unscreened_plasma_energy_over_polarisations_eV": 3.46, "polarisation_of_plasmon_and_onset": "none, as they are those of the mean ε", "lowest_plasmon_eV": 17.52, "interband_onset_eV": null, "reflectance_percent": {"450 nm": 41, "550 nm": 43, "633 nm": 41, "650 nm": 41}, "permittivity_at_633_nm": {"ε1": 11, "ε2": 13}, "interband_ε2": {"0.5 eV": 2.3, "0.75 eV": 5.2, "1 eV": 8.9, "1.25 eV": 9.8, "1.5 eV": 10, "2 eV": 13, "3 eV": 12, "5 eV": 9.3}, "colour_CIELAB": {"L*": 71, "a*": -1, "b*": 1, "C*": 2}, "sunlight_absorbed_by_an_opaque_piece_percent": 58, "daylight_through_a_10_nm_film_percent": 30, "width_of_hyperbolic_range_eV": 0.0, "absorption_of_a_small_sphere_in_water_um2_per_um3": {"400 to 700 nm": 12, "700 to 1350 nm": 5.8}, "mean_interband_ε2_from_800_to_2500_nm": 7.6}, "ground_state": {"method": "r²SCAN", "program": "dft", "energy_above_hull_meV_per_atom": 0, "magnetic_order": "none"}, "notes_on_the_results": {"notes": ["The free electrons' plasma energy is 3.53 eV (3.6 at 32° from a, 3.5 at 12° from c and 3.5 along b). The mean ε₁ first rises through zero at 0.80 eV, but with an ε₂ of 8.2 that is too damped to count as a plasmon. The lowest zero that is sharp, or has little loss, is the plasmon at 17.52 eV.", "Up to 8 eV, the mean ε₂ of the transitions between bands has local peaks of 14 at 2.2 eV and 7.5 at 7.1 eV. It is already over 1 at 0.3 eV, the lowest energy that is looked at, so no onset is given. A clear window, in which it stays under 1 just above the plasmon, is looked for only where the plasmon lies under 5 eV.", "Between 0.5 and 5 eV, a small sphere of it in water absorbs with its most prominent peak at 0.75 eV, where its cross-section for each volume is 9.7 μm² per μm³ and ε is −2.1 + 8.0i for the polarisation that absorbs most. By 5 eV that cross-section has risen further, to 55. The sphere's plasmon needs ε₁ near −3.5 and a small ε₂.", "From 6.64 eV to 6.72 eV, ε₁ is negative for one polarisation and positive for another, and that is the widest of several such stretches. But to count as hyperbolic it has to be larger in size than ε₂ in both, and no such range is 0.05 eV wide. Within that stretch it comes nearest at 6.67 eV, where ε is −0.16 + 5.7i along b and 0.14 + 5.9i at 11° from c."]}, "run_times": {"this_property": ["r²SCAN single point with independent-particle optics (12 atoms, 294 k-points, 182 bands, k·p interpolation between the k-points): 69 s on 16 vCPUs (AMD EPYC)."]}}